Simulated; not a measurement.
{"formula": "Zr4Rh3Ge", "space_group": "Pm", "property": "electric field gradients and quadrupole couplings", "method": {"name": "r²SCAN", "program": "dft", "known_error": "In our tests on 74 crystals, 83 quadrupole couplings of various elements lay typically 10% from the measured ones, and within 25% four times in five, though small ones can be far off."}, "notes": ["The gradients are for atoms at rest. Vzz is the tensor's principal value of largest size. A coupling is the size of eQVzz/h, for the isotope's tabulated quadrupole moment Q (Stone, IAEA, INDC(NDS)-0833, 2021). A site's number counts its element's sites in the structure's order."], "caution": "Some of these results are doubtful; see the notes after them.", "values": {"sites": {"Zr1": {"Vzz_1e21_V_per_m2": -3.54, "asymmetry": 0.54, "isotope": "91Zr", "quadrupole_coupling_size_MHz": 15.1, "highest_NQR_line_MHz": 4.29}, "Zr2": {"Vzz_1e21_V_per_m2": 3.73, "asymmetry": 0.99, "isotope": "91Zr", "quadrupole_coupling_size_MHz": 15.9, "highest_NQR_line_MHz": 4.21}, "Zr3": {"Vzz_1e21_V_per_m2": 4.27, "asymmetry": 0.3, "isotope": "91Zr", "quadrupole_coupling_size_MHz": 18.2, "highest_NQR_line_MHz": 5.36}, "Zr4": {"Vzz_1e21_V_per_m2": 3.42, "asymmetry": 0.62, "isotope": "91Zr", "quadrupole_coupling_size_MHz": 14.6, "highest_NQR_line_MHz": 4.1}, "Rh1": {"Vzz_1e21_V_per_m2": -6.8, "asymmetry": 0.92}, "Rh2": {"Vzz_1e21_V_per_m2": 7.28, "asymmetry": 0.71}, "Rh3": {"Vzz_1e21_V_per_m2": 9.42, "asymmetry": 0.83}, "Ge": {"Vzz_1e21_V_per_m2": 4.57, "asymmetry": 0.65, "Vzz_axis": "at 85° to its shortest bond (to Rh)", "isotope": "73Ge", "quadrupole_coupling_size_MHz": 21.7, "highest_NQR_line_MHz": 3.49}}}, "structure": {"cell": {"a": 5.47, "b": 4.166, "c": 6.508, "beta": 89.97}, "sites": [["Zr", "1a", 0, 0, 0], ["Zr", "1a", 0.2352, 0, 0.5228], ["Zr", "1b", 0.4972, 0.5, 0.1579], ["Zr", "1b", 0.7124, 0.5, 0.6618], ["Rh", "1a", 0.5317, 0, 0.8895], ["Rh", "1a", 0.7129, 0, 0.3738], ["Rh", "1b", 0.1969, 0.5, 0.7861], ["Ge", "1b", 0.0117, 0.5, 0.295]], "relaxed_in": "r²SCAN", "starting_structure": "a calculated one from the Open Quantum Materials Database"}, "ground_state": {"method": "r²SCAN", "program": "dft", "energy_above_hull_meV_per_atom": 68, "magnetic_order": "none"}, "notes_on_the_results": {"notes": ["By Löwdin's projections, Ge's p orbital along the axis of Vzz holds 1.07 electrons, and the two across it 1.12 each on average. These counts move charge from anions to cations, so they compare only between sites with like neighbours, and to about 0.03 electron. In our tests an imbalance of under 0.2 electron followed the gradient poorly.", "At Zr1, Zr2, Zr3, Zr4, Rh1, Rh2 and Rh3, a coarser mesh of k-points may change the gradient by up to a quarter, or by 0.04 × 10²¹ V/m² where it is small.", "Where the asymmetry is near 1, Vzz's sign and axis say little."]}, "run_times": {"this_property": ["r²SCAN single point with electric field gradients, 2 runs (8 atoms): 29 s (1,200 k-points) and 65 s (2,700 k-points) on 16 vCPUs (AMD EPYC).", "r²SCAN single point (8 atoms, 588 k-points): 22 s on 16 vCPUs (AMD EPYC).", "Together these used 31 vCPU-minutes."]}}